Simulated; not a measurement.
{"material": "amorphous Al₆₅Si₁₃Hf₁₂Sr₁₀ oxide", "nominal_atomic_percent": {"Al": 25.24, "Hf": 4.66, "O": 61.17, "Si": 5.05, "Sr": 3.88}, "how_its_cells_were_made": "The learned potential PET-MAD-S 1.6 cooled 6 melts of about 103 atoms (starting temperature 3200 to 3800 K) at 69 to 83 K/ps, with its pressure corrected to DFT's, to 45% of their starting temperature, and then to 300 K in a few ps. VASP, in r²SCAN+rVV10 without spin, then relaxed each glass's atoms and volume at 0 K. Springs kept the hot anions from pairing. So fast a quench leaves more disorder than a real glass has, and the composition may really crystallise or unmix.", "cell": "Number 3 of 6. One cell's values scatter about the glass's.", "atoms_in_the_cell": {"Al": 26, "Hf": 5, "O": 63, "Si": 5, "Sr": 4}, "structure": {"method": "A learned potential's quench, last relaxed in r²SCAN+rVV10 by our DFT code.", "cubic_cell_side_angstrom": 10.805, "positions_angstrom": {"Al": [[4.76, 6.51, 6.79], [9.24, 0.65, 0.17], [0.0, 6.51, 6.11], [3.47, 6.66, 1.14], [2.67, 9.49, 2.24], [9.6, 8.75, 0.92], [5.18, 9.22, 7.9], [9.59, 0.17, 6.63], [2.72, 2.98, 5.54], [0.38, 2.27, 10.54], [6.49, 7.64, 0.75], [0.02, 3.11, 5.84], [2.34, 8.75, 10.05], [7.83, 9.07, 8.95], [1.39, 0.19, 4.91], [8.43, 10.62, 3.13], [10.67, 9.72, 9.27], [2.95, 0.79, 10.33], [3.28, 3.56, 0.58], [4.09, 5.62, 9.71], [2.25, 8.75, 6.92], [9.16, 6.54, 2.49], [6.15, 6.38, 3.74], [6.92, 5.92, 9.16], [8.67, 3.13, 3.96], [6.55, 1.63, 2.74]], "Hf": [[6.18, 2.61, 10.09], [10.79, 8.54, 4.15], [7.66, 8.8, 5.7], [8.75, 3.65, 0.81], [8.13, 5.53, 5.84]], "O": [[5.82, 7.79, 2.65], [7.82, 5.56, 7.75], [7.95, 10.7, 6.07], [5.1, 6.46, 0.4], [2.13, 2.28, 0.09], [10.02, 1.85, 6.79], [6.77, 8.5, 7.49], [7.8, 3.63, 5.42], [6.04, 6.4, 5.55], [8.81, 9.17, 4.0], [0.3, 8.52, 10.56], [3.23, 3.89, 4.2], [2.51, 10.11, 0.49], [5.21, 5.09, 3.07], [9.35, 10.42, 1.68], [2.88, 7.09, 10.25], [10.03, 4.82, 6.29], [10.47, 3.73, 9.95], [9.2, 7.43, 6.1], [5.26, 6.05, 8.46], [5.55, 2.49, 3.88], [5.8, 9.29, 0.74], [0.02, 0.6, 9.94], [4.75, 0.88, 10.56], [7.24, 7.53, 9.82], [3.95, 8.12, 7.07], [6.48, 10.23, 9.19], [7.36, 4.5, 10.23], [10.07, 2.1, 1.12], [7.93, 6.37, 3.83], [4.17, 9.32, 9.46], [10.67, 10.34, 5.39], [2.59, 5.1, 1.06], [10.36, 3.32, 4.17], [10.43, 7.91, 2.28], [8.24, 1.84, 10.1], [1.17, 7.99, 5.79], [2.72, 7.77, 2.17], [6.65, 10.59, 2.78], [9.93, 5.32, 1.4], [9.46, 9.72, 7.93], [2.49, 10.46, 6.25], [6.45, 2.64, 8.22], [1.56, 3.79, 6.63], [4.15, 10.04, 2.96], [4.87, 10.74, 7.16], [10.73, 6.46, 4.26], [1.46, 1.9, 5.04], [1.45, 9.95, 3.46], [4.58, 3.92, 10.27], [8.91, 9.67, 10.28], [3.83, 2.06, 6.44], [2.64, 4.83, 8.96], [3.38, 5.5, 6.49], [5.95, 9.12, 4.75], [8.11, 4.02, 2.61], [8.15, 1.47, 3.63], [0.98, 6.21, 7.6], [1.52, 9.16, 8.5], [2.76, 0.89, 8.61], [6.85, 2.3, 1.21], [8.19, 7.59, 1.35], [4.01, 2.88, 1.96]], "Si": [[5.58, 9.36, 3.18], [5.33, 10.15, 10.31], [3.46, 0.68, 7.19], [2.16, 5.11, 7.46], [4.55, 3.64, 3.27]], "Sr": [[1.06, 4.77, 3.01], [0.59, 5.94, 10.2], [6.31, 1.7, 6.1], [8.79, 3.34, 8.22]]}}, "density": {"method": "The volume that VASP's r²SCAN+rVV10 gave after the learned potential's quench.", "known_error": "It was 4% from the measured density (root mean square) in 45 oxide glasses and dense films.", "g_per_cm3": 4.07}, "thermal_conductivity": {"method": "Calculated by the harmonic theory of Allen and Feldman, in r²SCAN+rVV10 without spin, by our plane-wave PAW DFT code. That relaxed the cell's atoms again at its volume, to 0.003 eV/Å, and found its force constants by perturbation theory, at 500 eV and Γ. They were interpolated to 4×4×4 wavevectors, with the long-ranged forces of the Born charges. A mode's diffusivity sums its couplings to the others by the heat flux, and we gave that sum's delta function a Gaussian's standard deviation of 1.4 meV, which is four spacings of the lower half of the modes. The modes have Bose–Einstein statistics, and the structure is frozen at every temperature. Anharmonicity, the long free paths of sound waves, any electrons' heat and a film's interfaces are left out.", "known_error": "It usually reads low, and it failed its check on films. For about 55 bulk oxide glasses at room temperature, it gave a median 0.8 of the measured value, and 0.65 to 1.1 for eight in ten. About a quarter of those were measured as diffusivities, which we multiplied by our own heat capacities. For 19 oxide and nitride films the median was 0.8 too, but that range was 0.5 to 1.6, and it predicted the changes between one laboratory's films no better than assuming none. In–Zn and In–Ga–Zn oxides read 0.45 to 0.75, and no oxide of Hf or Zr could be checked. Other temperatures are nearly unchecked, and the cold values can be much lower still, as Si₃N₄'s was at 100 K.", "cautions": ["Some of these results are doubtful; see the notes after them."], "at_300_k_w_per_m_k": 0.936, "along_x_y_and_z_at_300_k_w_per_m_k": [0.942, 0.947, 0.918], "by_temperature_w_per_m_k": {"100 K": 0.404, "150 K": 0.598, "200 K": 0.746, "250 K": 0.855, "300 K": 0.936, "400 K": 1.04, "500 K": 1.1, "600 K": 1.14}, "notes_on_the_results": {"cautions": ["In this cell, some interpolated modes away from Γ are imaginary, and are left out.", "In this cell, halving or doubling the Gaussian changes the value at 100 K by 12%."]}}, "dielectric_response": {"method": "Perturbation theory in r²SCAN+rVV10 by our DFT code, on a shifted 2×2×2 mesh, with the ions' part from the harmonic modes at Γ. One soft mode can dominate that part in a cell.", "known_error": "These weren't themselves checked against measurements. In 356 oxide cells both constants were a median 2% above those of a method in VASP, whose static constant erred by about 25% against measured oxides. That one was 1.6 to 1.8 times too high for five of nine films with much La or Zr, and only 0.4 to 0.6 of the four highest measured constants, those of Nb₂O₅, SrTa₂O₆, LaLuO₃ and a bismuth borate.", "electronic_dielectric_constant": 2.91, "static_dielectric_constant": 12.2, "mean_born_charges_e": {"Al": 2.77, "Hf": 4.31, "O": -1.89, "Si": 3.19, "Sr": 2.46}}, "run_times": ["r²SCAN+rVV10 relaxation, perturbation theory with a field and Allen–Feldman sums in our DFT code (103 atoms): 438 s on 16 vCPUs (AMD EPYC)."]}